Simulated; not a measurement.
{"formula": "Nb2Cr3Si", "space_group": "P6_3/mmc", "property": "Bader charges", "method": {"name": "r²SCAN, with Bader's analysis of the density", "program": "our DFT code", "known_error": "In our tests on over 100 crystals, our DFT code's and VASP's mean charges of an element differed by 0.01 e in the median, and by about 0.3 e at most, in perchlorates, where our DFT code's match a calculation with all the electrons."}, "notes": ["A Bader charge is not an oxidation state: in a salt it's usually smaller, and in an alloy it also counts how the atoms share the space.", "Our own script averages the atoms' charges, and gives any maximum of the density on a bond between two like atoms of a non-metal or metalloid to those atoms.", "Electrons between the atoms, as in an electride, count as an atom's unless the density has a maximum there.", "The remaining notes are on the crystal's structure and ground state.", "r²SCAN puts the magnetic metals Cr, Fe and Co too low in energy beside many of their compounds, so one that has been made can seem unstable, most of all where that element is among its competing phases."], "structure": {"cell": {"a": 4.83, "c": 8.124}, "sites": [["Nb", "4f", "1/3", "2/3", 0.0647], ["Cr", "6h", 0.8281, 0.6562, 0.25], ["Si", "2a", 0, 0, 0]], "relaxed_in": "r²SCAN", "starting_structure": "a calculated one from the Open Quantum Materials Database"}, "values": {"mean_charges_e": {"Nb": 0.81, "Cr": -0.16, "Si": -1.14}, "mean_basin_volumes_Å3": {"Nb": 14.5, "Cr": 12.3, "Si": 16.0}}, "ground_state": {"method": "r²SCAN", "program": "our DFT code", "energy_above_hull_meV_per_atom": 94, "magnetic_order": "none"}, "run_times": {"this_property": ["Our DFT code, r²SCAN single point with Bader charges (12 atoms, 600 k-points): 23 s on 4 vCPUs (AMD EPYC)."]}}